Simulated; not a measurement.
{"formula": "SrCu2InS4", "space_group": "I-42m", "property": "orbital make-up of the electronic states", "method": {"name": "r²SCAN, with Löwdin's projections of the states", "program": "our DFT code", "known_error": "In our tests on 61 crystals, our DFT code and VASP agreed within 0.05 eV on a centre and 1 point on a share nine times in ten, but another choice of orbitals often changes a share by 10 to 60% of itself, and typically moves a centre by 0.1 eV, or by 0.3 for an early metal's d and 0.7 for a metal's p."}, "notes": ["Our DFT code projects the states on free atoms' orbitals, made orthogonal by Löwdin's method, and our own script averages over energy, so counts and shares are approximate.", "A shell's centre is the mean energy of the middle 80% of its filled states, over all its element's atoms, and its marks are the means around their 10% and 90% points. Its count includes its share of the bonds, so a formally empty shell has one too.", "Energies are from the Fermi level, and states are counted down to −12 eV, or −17 for In 5s, In 5p and S 3p. A shell may have gaps between its marks, so its centre is a mean and needn't be a level. Weight in a distant band can pull a mark far out, and the centre too.", "Densities of states are of both spins, and are converged to about 5%, except beside narrow peaks and in dips. Those at the Fermi level are averaged over about 0.1 eV, so beside a steep edge they take in its tail.", "The rest of the states lies in shells that aren't named, such as most elements' outer s, or in no orbital, as between the atoms. Most metals' empty p shells aren't projected on, so their neighbours' counts and shares take in part of that weight.", "The empty d shell of Sr is projected on for the shares, and not for the counts.", "The d shell of Sr is wide enough to take in part of the neighbours' states, so its weight at the Fermi level can be too high.", "These states are calculated without spin–orbit coupling, which would split In 5p."], "structure": {"cell": {"a": 6.52, "c": 7.874}, "sites": [["Sr", "2a", 0, 0, 0], ["Cu", "4d", 0, 0.5, 0.25], ["In", "2b", 0, 0, 0.5], ["S", "8i", 0.2135, 0.2135, 0.3094]], "relaxed_in": "r²SCAN", "starting_structure": "a calculated one from the Alexandria database"}, "values": {"filled_shells": {"Cu 3d": {"electrons_per_atom": 9.6, "centre_eV": -2.35, "lower_mark_eV": -3.9, "upper_mark_eV": -1.3}, "In 5s": {"electrons_per_atom": 1.0, "centre_eV": -7.08, "lower_mark_eV": -13.6, "upper_mark_eV": -3.4}, "In 5p": {"electrons_per_atom": 1.6, "centre_eV": null, "lower_mark_eV": null, "upper_mark_eV": -2.1}, "S 3p": {"electrons_per_atom": 4.9, "centre_eV": -3.26, "lower_mark_eV": -5.6, "upper_mark_eV": -1.2}}, "states_at_the_fermi_level_per_eV_per_atom": 0.44, "mean_states_per_eV_per_atom_in_ranges_from_the_fermi_level": {"−1.5 to 0 eV": 0.5, "−0.3 to 0 eV": 0.31, "0 to 0.3 eV": 0.3, "0 to 1.5 eV": 0.084}, "shares_at_the_fermi_level_percent": {"S 3p": 49, "Cu 3d": 39, "Sr 4d": 3, "In 5p": 1, "the rest": 7}, "states_at_the_fermi_level_per_eV_per_atom_of_its_element": {"Sr 4d": 0.11, "Cu 3d": 0.7, "In 5s": 0.011, "In 5p": 0.042, "S 3p": 0.44}}, "ground_state": {"method": "r²SCAN", "program": "our DFT code", "energy_above_hull_meV_per_atom": 80, "magnetic_order": "none"}, "notes_on_the_results": {"notes": ["Part of In 5p lies far down, among the s bands, which pull its lower mark down to −13.2 eV, and can pull its centre too, which comes out at −6.73 eV, so neither is given as a value.", "Within 1.5 eV of the Fermi level the density of states, per eV and atom and averaged over about 0.1 eV, is highest (1.46) at −1.45 eV. Unaveraged, it is under 0.002, as in a gap or a very light band, from about +0.78 to +1.38 eV."]}, "run_times": {"this_property": ["Our DFT code, r²SCAN single point with density of states, 2 runs (8 atoms, 8×8×8 k-mesh, 14×14×14 k-mesh for the density of states): 29 to 32 s each on 16 vCPUs (AMD EPYC).", "Of these, the runs added for the analysis of the shells (methods run: r²SCAN) used 7.7 vCPU-minutes.", "Of these, the runs added for the analysis of the Fermi level (methods run: r²SCAN) used 8.5 vCPU-minutes.", "A calculation may also rest on runs that weren't added for it."]}}